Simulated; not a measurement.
{"formula": "Rb2Al2Sb3", "space_group": "C2/m", "property": "lattice thermal conductivity", "of": {"temperature_K": 600}, "method": {"name": "the phonons' Boltzmann equation with three-phonon, four-phonon and isotope scattering but none by electrons, and wave-like tunnelling between branches, on forces from r²SCAN+rVV10", "program": "The DFT code, phono3py 4.13 and FourPhonon 1.3, with our own scripts for the force constants", "known_error": "In our tests near 300 K, some in PBEsol, crystals that were too anharmonic for this method or had imaginary modes came out at 0.3 to 4 times the measured value."}, "notes": ["The crystal is taken as perfectly ordered, and any mixing of its elements on one kind of site, as in a solid solution, would usually lower the conductivity, and greatly if their masses differ widely.", "An element's sites are numbered in the order in which the structure lists them.", "The supercells' electrons are smeared by 0.2 eV, which weakens any anomaly that comes from the Fermi surface.", "Wavevectors q are in the reciprocal axes of the conventional cell.", "The values leave out spin–orbit coupling."], "caution": "Some of these results are doubtful; see the notes after them.", "values": {"conductivity_W_per_m_K": null}, "structure": {"cell": {"a": 19.373, "b": 4.554, "c": 13.073, "beta": 124.67}, "sites": [["Rb", "4i", 0.1254, 0, 0.4792], ["Rb", "4i", 0.235, 0, 0.8454], ["Al", "4i", 0.0772, 0, 0.1362], ["Al", "4i", 0.4794, 0, 0.2089], ["Sb", "4i", 0.0894, 0, 0.9376], ["Sb", "4i", 0.3605, 0, 0.7265], ["Sb", "4i", 0.4357, 0, 0.3709]], "relaxed_in": "r²SCAN+rVV10", "starting_structure": "a calculated one from the Alexandria database"}, "ground_state": {"method": "r²SCAN+rVV10", "program": "dft", "energy_above_hull_meV_per_atom": 56, "magnetic_order": "none"}, "notes_on_the_results": {"notes": ["The conductivity isn't settled, since in displacements as large as thermal motion's at 600 K the cubic forces are 33.6% of the harmonic ones, and we trust force constants of the lattice at rest only up to 30%. The fitted force constants give no imaginary phonon.", "Its phonons' widths are on average 9.7% of their frequencies, where we trust this perturbation theory only up to 8%. Without four-phonon scattering, whose calculated rates are unsure once they are so high, the mean width would be 6.0%. The solution itself came to 0.40 W/(m K), as a mean over directions. That and the figures below may be far off, and count as no values. In our tests, crystals that were too anharmonic mostly came out at 0.4 to 0.9 times their measured conductivities, but CuI at 4 times. The force constants were fitted to the forces in 100 randomly displaced supercells, without the long-range forces of Born charges, which need a gap.", "By direction, the solution came to 0.38 W/(m K) along a, 0.42 along b and 0.48 along c, and its principal values are 0.31, 0.42 and 0.48. The lowest lies 6° from the normal to b and c.", "In r²SCAN+rVV10 the crystal has no gap, or one of under 0.1 eV. Heat that electrons carry, which is most of a good metal's, is left out, and so is their scattering of phonons. In our test, InAs, InSb and black phosphorus, whose calculated gaps are under 0.1 eV, came within 13% of their measured conductivities. Cu, TiC and θ-TaN came within 15% of the lattice's part in published calculations that have that scattering, but W was 4 times as high. Al was about 2 to 3.5 times as high as published even without it. TiN, HfN, TaC and NbC, which were checked for their high values, were 4 to 9 times as high as published lattice parts.", "The heat capacity is 1.21 MJ/(m³ K). In displacements as large as classical thermal motion's, the cubic forces are 34% of the harmonic ones. The strongest bonds set that figure, which says little of a loosely held atom. Over all the modes, most of which carry little heat, the phonons' widths are on average 9.7% of their frequencies, and would be 6.0% without four-phonon scattering. Four-phonon collisions make 22% of the scattering of those that carry the heat.", "Half of the heat is carried by phonons below 32 cm⁻¹, and nine tenths below 85, in a spectrum that reaches 306 and whose widest gap runs from 166 to 201. Half is carried by free paths of over 2.7 nm, in modes that hold 1.3% of the heat capacity. Half is carried by phonons that are faster than 1.4 km/s, and half by those that live longer than 1.9 ps. These medians follow whichever modes still carry the heat, so more scattering can raise them.", "By frequency, 28% of the heat is carried below 20 cm⁻¹, and from there, in steps of 10 cm⁻¹, the shares are 21, 8, 12, 10, 4, 4, 5 and 3%, with 5% above 100. By branch, counted from the lowest at each wavevector, the first 6 carry 13, 18, 24, 6, 5 and 6%, and the other 36 together 29%.", "These are the 8 modes with the largest shares of the heat on this mesh of 510 wavevectors, each with its number of equivalent wavevectors, its frequency, speed and lifetime, and their joint share: branch 3 at q = (0, 0, 1/5), ×2, 20 cm⁻¹, 3.4 km/s, 18 ps, 6.3%; branch 3 at q = (0, 1/17, 0), ×2, 13 cm⁻¹, 3.0 km/s, 31 ps, 5.5%; branch 2 at q = (1/3, 0, −1/5), ×2, 12 cm⁻¹, 2.0 km/s, 22 ps, 2.7%; branch 2 at q = (1/3, 1/17, −1/5), ×4, 14 cm⁻¹, 1.9 km/s, 11 ps, 1.9%; branch 2 at q = (0, 1/17, 1/5), ×4, 14 cm⁻¹, 2.0 km/s, 9.2 ps, 1.9%; branch 3 at q = (1/3, 0, −1/5), ×2, 23 cm⁻¹, 3.8 km/s, 3.9 ps, 1.7%; branch 3 at q = (0, 1/17, 1/5), ×4, 25 cm⁻¹, 3.0 km/s, 3.7 ps, 1.6%; branch 2 at q = (1/3, 0, 0), ×2, 13 cm⁻¹, 1.8 km/s, 13 ps, 1.4%. The modes nearest Γ also stand for the longer waves that the mesh misses, so their shares, and those of the lowest frequencies, depend on the mesh. The four-phonon rates are sampled at random, so the lifetime and share of a mode that is scattered mostly that way can be far off.", "It would be 22% higher without four-phonon scattering, the same with one isotope of each element, and 1% lower by relaxation times, which treat every collision as resisting the flow. Tunnelling between modes gives 43% of it, or 0.17 W/(m K), which is left out of the shares of the heat above. Our own correction for the longest sound waves, which phono3py's mesh samples poorly, gives 8% of the conductivity. In grains of 100 nm, whose walls scatter every phonon, it is 0.38 W/(m K), or 95% as much. That includes 0.17 W/(m K) of tunnelling, which was calculated again with the walls' scattering added to the modes' widths. Of the heat in those grains, tunnelling aside, half is carried below 39 cm⁻¹ and nine tenths below 88, and the lowest three branches carry 49%. With tunnelling, the conductivity within such a grain is 0.36 W/(m K) along a, 0.39 along b and 0.45 along c. Tunnelling isn't calculated again for the mean values without four-phonon scattering and with one isotope of each element, but is held at 0.17 W/(m K).", "By the fitted force constants, the lowest optical mode at Γ is 34 cm⁻¹, moving the atoms mostly along b, with 66% of its kinetic energy on Sb (50% on Sb3) and 31% on Rb (26% on Rb2); and the lowest mode of the waves that double the cell, at q = (1, 0, 1/2), is 16 cm⁻¹, moving the atoms mostly along b, with 70% of its kinetic energy on Sb (24% on Sb2 and 23% on Sb1) and 21% on Rb (15% on Rb2). Under 40 cm⁻¹ the fit can be off by tens of cm⁻¹, and can hide a weak instability. A mode can be low because its atoms are heavy, so these shares needn't show which atom is held most loosely.", "At 600 K its phonons are strongly damped. Heat then also shifts their frequencies, which is left out, and can change the value by a third or more.", "A separate calculation of its harmonic spectrum, by frozen waves, found no imaginary mode at its own wavevectors."]}, "run_times": {"this_property": ["Drawing of randomly displaced supercells: 2 s on 4 vCPUs (AMD EPYC).", "r²SCAN+rVV10 single point, 104 runs: from 15 s (42 atoms, 12 k-points) to 5.1 min (70 atoms, 18 k-points) on 16 vCPUs, summing to 1.7 h.", "phono3py and FourPhonon, phonon Boltzmann transport with three-phonon scattering and randomly sampled four-phonon processes, after a fit of force constants to given forces (14 atoms, 510 three-phonon q-points): 4.7 min on 16 vCPUs (AMD EPYC).", "Together these used 28 vCPU-hours."]}}